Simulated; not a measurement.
{"formula": "Rb3MnO3", "space_group": "P2_1/c", "property": "magnetic ordering temperature, exchange couplings and magnons", "method": {"name": "r²SCAN linear response, with a classical Monte Carlo", "program": "The DFT code and UppASD 6.0.2"}, "notes": ["These values belong to the calculated collinear order, which may well not be the real one, and another order would have others.", "The spins are turned slightly, with all the electrons free to relax, and the energy is mapped on E = −Σ J e·e over pairs of unit vectors, so a positive J favours parallel spins.", "The response leaves out the U with which the crystal was relaxed.", "The Curie–Weiss temperature is much rougher than an ordering temperature, and can have the wrong sign where couplings compete.", "A coupling's neighbours are the number of such pairs that an atom of its first site has, on average.", "With the same couplings, quantum spins S would have mean-field and Curie–Weiss temperatures (S + 1)/S times as large as these classical ones.", "An element's sites are numbered as they come in the structure.", "The remaining notes are on the crystal's structure and ground state.", "In our tests on oxides, the gap in r²SCAN with a U missed measured ones by 0.5 eV on average, and was about as often too wide as too narrow.", "r²SCAN+U can choose the wrong magnetic order, or give one to a crystal that really has none."], "values": {"neel_temperature_K": null, "mean_field_temperature_K": null, "curie_weiss_temperature_K": -180, "model_keeps_the_order": true, "magnon_bandwidth_meV": null, "mean_spins_with_what_they_induce_μB": {"Mn": 3.96}, "chief_couplings": [{"pair": "Mn–Mn", "distance_Å": 2.83, "neighbours": 1, "spins": "opposed", "J_meV": -45.8}, {"pair": "Mn–Mn", "distance_Å": 6.26, "neighbours": 1, "spins": "opposed", "J_meV": -0.6}, {"pair": "Mn–Mn", "distance_Å": 6.51, "neighbours": 2, "spins": "opposed", "J_meV": -0.07}]}, "structure": {"cell": {"a": 6.911, "b": 11.839, "c": 7.042, "beta": 98.7}, "sites": [["Rb", "4e", 0.0083, 0.2251, 0.0717], ["Rb", "4e", 0.3432, 0.512, 0.6436], ["Rb", "4e", 0.469, 0.2094, 0.4967], ["Mn", "4e", 0.156, 0.5035, 0.1552], ["O", "4e", 0.1031, 0.0713, 0.4062], ["O", "4e", 0.2693, 0.1164, 0.802], ["O", "4e", 0.2998, 0.6246, 0.2711]], "relaxed_in": "r²SCAN+U (U = 1.7 eV on Mn)", "starting_structure": "a calculated one from the Materials Project"}, "ground_state": {"method": "r²SCAN+U", "program": "dft", "energy_above_hull_meV_per_atom": 0, "magnetic_order": "antiferromagnetic"}, "notes_on_the_results": {"notes": ["In this calculation it is an insulator. The moment on O3 (0.10 μB) counts as induced, and not as a spin. Induced moments are by Hirshfeld's partitioning.", "All of one atom's couplings add up to: Mn +46.4 meV. In such a sum each counts as positive where it favours this order. The model fades them out between 7 and 14 Å, and each sum is of the faded ones, though the chief couplings are given whole. In the model, parallel spins lie 46 meV per spin above this order, with the structure held.", "In the model this order is stable against every small turn, so no spiral, canting or other order lies lower.", "In a classical Monte Carlo (UppASD) it is disordered even at a twenty-fifth of the 180 K of mean field, so no ordering temperature or magnons are given. Its couplings of over a twentieth of the strongest join the spins only into small groups.", "The response is on a k-mesh of 40 points, with a smearing of 0.05 eV.", "For Cr, Mn, Fe and Ni, r²SCAN's couplings are usually too strong (judging by Alaei et al., arXiv:2504.15764). Classical spins order too low, which partly hides that in the temperature."]}, "run_times": {"this_property": ["r²SCAN single point (28 atoms, 36 k-points, spin-polarised, light settings): 40 s on 16 vCPUs (AMD EPYC).", "r²SCAN single point with exchange couplings (28 atoms, 40 k-points, spin-polarised): 8.0 min on 16 vCPUs (Intel Xeon).", "UppASD, classical Heisenberg Monte Carlo temperature scan with the model's ground state and spin waves (4 spins and 162 couplings per cell, supercells of some thousands of spins): 24 s on 2 vCPUs (AMD EPYC).", "Together these used 2.3 vCPU-hours."]}}